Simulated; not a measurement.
{"formula": "CaCr2O4", "space_group": "Fd-3m", "property": "band gap", "method": {"name": "HSE06, without phonons or spin–orbit coupling", "program": "dft", "known_error": "In our tests on 44 magnetic insulators of 3d metals, HSE06 missed the measured gap, mostly an edge of absorption, by 0.7 eV on average, and was usually too wide."}, "notes": ["The least direct gap is taken within one spin.", "Excitations within a partly filled d shell can absorb light far below this gap.", "The remaining notes are on the crystal's structure and ground state.", "r²SCAN+U can choose the wrong magnetic order, or give one to a crystal that really has none."], "structure": {"origin_choice": 2, "cell": {"a": 8.694}, "sites": [["Ca", "8a", 0.125, 0.125, 0.125], ["Cr", "16d", 0.5, 0.5, 0.5], ["O", "32e", 0.2692, 0.2692, 0.2692]], "relaxed_in": "r²SCAN+U (U = 1 eV on Cr)", "starting_structure": "a calculated one from the Open Quantum Materials Database"}, "values": {"band_gap_eV": 4.26, "gap_type": "between opposite spins", "valence_top_at": "L", "conduction_bottom_at": "Γ", "least_direct_gap_eV": 4.49, "least_direct_gap_at": "X", "sizes_of_the_largest_moments_within_atomic_spheres_μB": {"Cr": 2.52}}, "measured": ["Measured on CaCr2O4 (Pnma): ordered moment 2.88 μB (for Cr, 1.5 K, neutron powder diffraction)."], "ground_state": {"method": "r²SCAN+U", "program": "dft", "energy_above_hull_meV_per_atom": 67, "band_gap_eV": 2.83, "magnetic_order": "ferromagnetic"}, "notes_on_the_results": {"notes": ["The valence top is in the majority spin, and the conduction bottom in the other.", "The remaining notes are on the crystal's structure and ground state.", "The crystal lies 67 meV per atom above another structure of this formula, a measured one (COD 2002210) in space group Pnma."]}, "run_times": {"this_property": ["HSE06 single point (14 atoms, 4×4×4 k-mesh, spin-polarised): 18 s on 16 vCPUs (AMD EPYC)."]}}